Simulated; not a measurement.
{"formula": "Ba2PdPt3Ga4", "space_group": "P-4m2", "property": "optical response and colour of a metal", "method": {"name": "r²SCAN", "program": "dft", "known_error": "In our tests on 21 metals, its reflectance near 633 nm missed the measured one by 4 percentage points in the median, but by 19 to 28 in copper, TiN and AuAl₂, and in an earlier test by 38 in VN."}, "notes": ["The spectrum is that of independent particles, without local fields or spin–orbit coupling. The free electrons' damping isn't calculated, but taken as 0.1 eV. The transitions between bands are smeared by 0.1 eV, and their lifetimes, which would smooth peaks and dips, are left out.", "A reflectance is a flat surface's at normal incidence, and the colour is that of its mirror reflection in daylight. They and ε are means over polarisations. The film is free-standing and has that mean ε, and the sunlight is AM1.5G. The sphere is far smaller than the wavelength, and a value for a range is a mean over photon energy. The dip is the lowest clear local minimum from 390 to 750 nm, and its place is only rough.", "The lowest plasmon is taken as the first energy at which ε₁ rises through zero with an ε₂ under 2, or under 5 if that zero is sharp. The strongest peak of energy loss can lie far higher. Over 8 eV ε₁ often grazes zero, so the plasmon can be many eV wide, and another zero could have counted. Its energy hasn't been tested against measurement."], "values": {"unscreened_plasma_energy_of_free_electrons_eV": 4.21, "least_unscreened_plasma_energy_over_polarisations_eV": 2.48, "polarisation_of_plasmon_and_onset": "across c", "lowest_plasmon_eV": 11.85, "interband_onset_eV": null, "reflectance_percent": {"450 nm": 45, "550 nm": 61, "633 nm": 62, "650 nm": 63}, "permittivity_at_633_nm": {"ε1": -8.2, "ε2": 14}, "dip_in_reflectance": {"wavelength_nm": 420, "reflectance_percent": 38}, "interband_ε2": {"0.5 eV": 75, "0.75 eV": 46, "1 eV": 37, "1.25 eV": 26, "1.5 eV": 21, "2 eV": 14, "3 eV": 8.3, "5 eV": 5.4}, "plasmonic_quality_−ε1/ε2_at_633_nm": 0.58, "colour_CIELAB": {"L*": 82, "a*": -2, "b*": 13, "C*": 14}, "sunlight_absorbed_by_an_opaque_piece_percent": 36, "daylight_through_a_10_nm_film_percent": 35, "width_of_hyperbolic_range_eV": 0.0, "absorption_of_a_small_sphere_in_water_um2_per_um3": {"400 to 700 nm": 26, "700 to 1350 nm": 5.4}, "mean_interband_ε2_from_800_to_2500_nm": 38}, "structure": {"cell": {"a": 4.515, "c": 10.317}, "sites": [["Ba", "2g", 0, 0.5, 0.2465], ["Pd", "1a", 0, 0, 0], ["Pt", "1b", 0.5, 0.5, 0], ["Pt", "2g", 0, 0.5, 0.6245], ["Ga", "1c", 0.5, 0.5, 0.5], ["Ga", "1d", 0, 0, 0.5], ["Ga", "2g", 0, 0.5, 0.8824]], "relaxed_in": "r²SCAN", "starting_structure": "a calculated one from the Alexandria database"}, "ground_state": {"method": "r²SCAN", "program": "dft", "energy_above_hull_meV_per_atom": 26, "magnetic_order": "none"}, "notes_on_the_results": {"notes": ["The free electrons' plasma energy is 4.21 eV (4.8 across c and 2.5 along c). The plasmon is given for light polarised across c, where the crystal conducts best. That polarisation's ε₁ first rises through zero at 5.21 eV, but with an ε₂ of 4.7 that is too damped to count as a plasmon. With such a loss a zero counts only if its width is under a fifth of its energy, and this one's width is more than that energy. The lowest zero that is sharp, or has little loss, is the plasmon at 11.85 eV. By axis, the lowest plasmons are: none under 8 eV (a zero at 5.21 eV is too damped) across c and 2.81 eV (a zero at 0.22 eV is too damped) along c.", "Up to 8 eV, the mean ε₂ of the transitions between bands has a local peak of 8.7 at 3.2 eV. For light polarised across c, the ε₂ of the transitions between bands is already over 1 at 0.3 eV, the lowest energy that is looked at, so no onset is given. A clear window, in which it stays under 1 just above the plasmon, is looked for only where the plasmon lies under 5 eV.", "At 633 nm, by axis, ε is −5.4 + 15i across c and −14 + 13i along c. Depending on the polarisation, it reflects 57% across c and 72% along c, a contrast of 15 points.", "Between 0.5 and 5 eV, a small sphere of it in water absorbs with its most prominent peak at 2.71 eV, where its cross-section for each volume is 43 μm² per μm³ and ε is −1.8 + 4.2i for the polarisation that absorbs most. By 5 eV that cross-section has risen further, to 69. The sphere's plasmon needs ε₁ near −3.5 and a small ε₂.", "From 3.56 eV to 5.21 eV, ε₁ is negative for one polarisation and positive for another, and that is the widest of several such stretches. But to count as hyperbolic it has to be larger in size than ε₂ in both, and no such range is 0.05 eV wide. Within that stretch it comes nearest at 4.00 eV, where ε is −1.7 + 5.6i across c and 1.6 + 5.6i along c."]}, "run_times": {"this_property": ["r²SCAN single point with independent-particle optics (10 atoms, 294 k-points, 147-point k-mesh for the optics, 167 bands, k·p interpolation between the k-points): 1.9 min on 4 vCPUs (AMD EPYC)."]}}